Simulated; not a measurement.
{"formula": "Sr2Pt7Al12", "space_group": "P-6", "property": "relaxed structure and formation energy", "method": {"name": "r²SCAN", "program": "our DFT code", "known_error": "On alloys and other crystals with few anions or none in our tests, it missed measured formation enthalpies by 0.05 eV per atom and volumes by 1.5% on average. Its competing phases and elements may have used any of our builds. Put on one zero, their energies agreed within 0.13 meV per atom in nine of ten, but about one magnetic run in fifty ended in another state."}, "notes": ["A learned potential took the relaxation's first steps, and DFT finished it. No distortion of lower symmetry was looked for, except any that an order of spins or orbitals brings, so the crystal may be unstable against one.", "The values with spin–orbit coupling rest on a further run, with no atom moved. All the others leave it out. In our tests on six compounds, our DFT code and VASP differed by 0.01 eV per atom on average in the coupling's effect on the formation energy.", "The hull is built from a list of measured and predicted phases of these elements, in the same method. Most of those were relaxed by a learned potential and then loosely by DFT, which in a few left the potential's cell as it was.", "In our tests the cohesive energies of 22 transition metals missed by 0.4 eV per atom on average, and a compound carries its elements' errors in proportion.", "The states at the Fermi level are averaged over about 0.1 eV.", "A label such as Sr1 counts that element's sites, in the structure's order.", "The formation energy is relative to fcc Sr (ferromagnetic in r²SCAN, unlike the real metal; the moments lower that metal by about 8 meV per Sr atom), fcc Pt and fcc Al.", "Our list of phases has no other structure of this formula, so none was compared."], "structure": {"cell": {"a": 10.008, "c": 4.183}, "sites": [["Sr", "1a", 0, 0, 0], ["Sr", "1d", "1/3", "2/3", 0.5], ["Pt", "1e", "2/3", "1/3", 0], ["Pt", "3j", 0.0247, 0.447, 0], ["Pt", "3k", 0.2519, 0.2405, 0.5], ["Al", "3j", 0.1415, 0.7536, 0], ["Al", "3j", 0.3792, 0.2053, 0], ["Al", "3k", 0.0194, 0.2802, 0.5], ["Al", "3k", 0.5414, 0.4178, 0.5]], "relaxed_in": "r²SCAN", "before_relaxation": {"source": "a calculated one from the Alexandria database", "space_group": "P-6", "cell": {"a": 10.106, "c": 4.178}, "sites": [["Sr", "1a", 0, 0, 0], ["Sr", "1d", "1/3", "2/3", 0.5], ["Pt", "1e", "2/3", "1/3", 0], ["Pt", "3j", 0.0282, 0.4479, 0], ["Pt", "3k", 0.2522, 0.2393, 0.5], ["Al", "3j", 0.1396, 0.7506, 0], ["Al", "3j", 0.3785, 0.2017, 0], ["Al", "3k", 0.0214, 0.2802, 0.5], ["Al", "3k", 0.5411, 0.4177, 0.5]]}}, "values": {"formation_energy_eV_per_atom": -0.998, "energy_above_hull_meV_per_atom": 14, "cohesive_energy_eV_per_atom": 5.12, "band_gap_eV": 0.0, "states_at_fermi_level_per_eV_per_atom": 0.34, "unenhanced_sommerfeld_coefficient_mJ_per_K2_per_mol_of_atoms": 0.81, "density_g_per_cm3": 8.53, "volume_Å3_per_atom": 17.28, "magnetic_order": "none", "formation_energy_with_spin_orbit_eV_per_atom": -0.985, "band_gap_with_spin_orbit_eV": 0.0, "states_at_fermi_level_with_spin_orbit_per_eV_per_atom": 0.34, "dimensions_of_bonding": 3, "is_polar": false, "nearest_neighbours_Å": {"Pt–Al": 2.5, "Sr–Pt": 3.23, "Sr–Al": 3.24}, "neighbours": {"Sr1": "6 Pt at 3.23 Å and 12 Al (3 at 3.29, 3 at 3.40 and 6 at 3.43 Å)", "Sr2": "9 Al (6 at 3.24 and 3 at 3.56 Å) and 6 Pt at 3.46 Å", "Pt1": "9 Al (3 at 2.50 and 6 at 2.78 Å)", "Pt2": "7 Al at 2.55 to 2.68 Å, 1 Pt at 3.17 Å and 2 Sr at 3.46 Å [1 more Al at 3.23 Å]", "Pt3": "7 Al at 2.53 to 2.65 Å and 2 Sr at 3.23 Å", "Al1": "4 Pt (1 at 2.57, 2 at 2.58 and 1 at 2.68 Å), 3 Al (1 at 2.74 and 2 at 2.87 Å) and 3 Sr (2 at 3.24 and 1 at 3.40 Å)", "Al2": "4 Pt (1 at 2.50, 1 at 2.55 and 2 at 2.56 Å), 5 Al (1 at 2.74, 2 at 2.84 and 2 at 2.86 Å) and 1 Sr at 3.29 Å [1 more Pt at 3.23 Å]", "Al3": "4 Pt (1 at 2.55, 1 at 2.65 and 2 at 2.66 Å), 5 Al (1 at 2.79, 2 at 2.86 and 2 at 2.87 Å) and 3 Sr (2 at 3.43 and 1 at 3.56 Å)", "Al4": "5 Pt (1 at 2.53, 2 at 2.60 and 2 at 2.78 Å) and 5 Al (1 at 2.79, 2 at 2.84 and 2 at 3.17 Å)"}, "lowest_mixture_of_other_formulas": [{"formula": "SrPt3Al5", "space_group": "Pnma", "share_of_atoms": 0.571, "formation_energy_eV_per_atom": -1.017, "structure_is_by_analogy": true}, {"formula": "Sr2Pt9Al16", "space_group": "Immm", "share_of_atoms": 0.429, "formation_energy_eV_per_atom": -1.007, "structure_is_by_analogy": true}], "energy_above_that_mixture_meV_per_atom": 14}, "notes_on_the_results": {"notes": ["The relaxed crystal is itself among the listed phases, one from Alexandria.", "No lower state came from starting with parallel spins."]}, "run_times": {"relaxation_and_ground_state": ["The learned potential PET-MAD, first guess at the structure, which DFT may not use (21 atoms): 15 s on 4 vCPUs (Intel Xeon).", "Our DFT code, r²SCAN single point, 4 runs (21 atoms): from 24 s (144 k-points, light settings) to 80 s (144 k-points, spin-polarised, light settings) on 4 vCPUs (Intel Xeon), summing to 2.9 min.", "Our DFT code, r²SCAN single point (21 atoms, 300 k-points): 12 s on 16 vCPUs (AMD EPYC).", "Our DFT code, r²SCAN relaxation (21 atoms, 144 k-points, 5 steps): 12 s on 16 vCPUs (AMD EPYC).", "Our DFT code, r²SCAN single point with band energies (21 atoms, 160 k-points, bands at 109 k-points): 1.9 min on 4 vCPUs (Intel Xeon 6975P-C).", "Our DFT code, r²SCAN single point with density of states (21 atoms, 63 k-points, 504-point k-mesh for the density of states): 45 s on 4 vCPUs (Intel Xeon 6975P-C).", "Our DFT code, r²SCAN+SOC single point with density of states (21 atoms, 63 k-points, 504-point k-mesh for the density of states): 32 s on 16 vCPUs (AMD EPYC).", "Together these used 38 vCPU-minutes."]}}